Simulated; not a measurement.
{"formula": "Ba2NiZrS5", "space_group": "Cmc2_1", "property": "band gap", "method": {"name": "HSE06, without phonons or spin–orbit coupling", "program": "dft", "known_error": "In our tests on 44 magnetic insulators of 3d metals, HSE06 missed the measured gap, mostly an edge of absorption, by 0.7 eV on average, and was usually too wide."}, "notes": ["Whether the gap is direct is judged in the zone of the magnetic cell, which is twice as large as the crystal's primitive cell and folds its bands.", "HSE06 can open a false gap in a magnetic chalcogenide, pnictide or intermetallic compound of V, Cr, Fe, Co or Ni that is really a metal, or make a real gap far too wide: in one of our tests three times the measured one.", "The remaining notes are on the crystal's structure and ground state.", "r²SCAN's large moments can open a gap in a chalcogenide or pnictide of Fe, Co or Ni that is really a metal, as FeSe is, though a real gap may also be over twice as wide.", "r²SCAN+rVV10 can choose the wrong magnetic order, or give one to a crystal that really has none."], "values": {"band_gap_eV": 1.23, "gap_type": "indirect", "least_direct_gap_eV": 1.35}, "structure": {"cell": {"a": 4.028, "b": 17.356, "c": 12.574}, "sites": [["Ba", "4a", 0, 0.1223, 0], ["Ba", "4a", 0, 0.1184, 0.364], ["Ni", "4a", 0, 0.4375, 0.1098], ["Zr", "4a", 0, 0.1964, 0.6922], ["S", "4a", 0, 0.0466, 0.6879], ["S", "4a", 0, 0.3019, 0.3254], ["S", "4a", 0, 0.3101, 0.053], ["S", "4a", 0, 0.3392, 0.6825], ["S", "4a", 0, 0.4972, 0.9505]], "relaxed_in": "r²SCAN+rVV10", "starting_structure": "a calculated one from the Alexandria database"}, "ground_state": {"method": "r²SCAN+rVV10", "program": "dft", "energy_above_hull_meV_per_atom": 55, "band_gap_eV": 0.33, "magnetic_order": "antiferromagnetic"}, "run_times": {"this_property": ["HSE06 single point with band energies (36 atoms, 8 k-points, bands at 5 k-points, spin-polarised): 2.8 min on 32 vCPUs (AMD EPYC)."]}}